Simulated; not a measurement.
{"fragment": "CH3CH2I", "formula": "C2H5I", "face": "Rh(111)", "about": "Part of a network of reactions for the thermal atomic layer deposition of Rh on itself. The slab was cut from the crystal at rev-vdW-DF2's lattice (a = 3.811 Å), and is 6.6 Å thick, with its lowest 50% of atoms held. In rev-vdW-DF2's tests of this slab with Cl, CO and an adatom, a finer k-mesh than the energies' moved an energy of adsorption by up to 0.01 eV (0.6%), a wider cell (where the site was the same) by 0.04 eV (2.1%), and more held layers by 0.06 eV (3.0%), where the percentages are of those energies' mean size. The clean slab has no moment in rev-vdW-DF2, but r²SCAN+rVV10 has a magnetic state that is 3 meV an atom lower, which isn't used.", "method": "Plane-wave PAW DFT. rev-vdW-DF2 made the structures and vibrations, from starts that learned potentials proposed, and r²SCAN+rVV10, optB88-vdW and RPBE are single points on those structures. optB88-vdW is close kin to rev-vdW-DF2, so their agreement shows little, and RPBE has no dispersion, so it binds large fragments too weakly. A star marks what is adsorbed. Each fragment is alone in its cell on a clean face, where a film that grows is crowded and rough. Energies are electronic, with no zero-point energy unless they say so. The slab is Rh64, with its lowest 32 atoms held, in a cell of 1.01 nm² by 25 Å, with a dipole correction. Its k-mesh is 2×2 shifted for structures and 3×3 shifted for energies, which are extrapolated from a Gaussian smearing of 0.2 eV. Each energy had a search for lower electronic states. rev-vdW-DF2's also tested for a magnet, and the other methods have spin only where it found one. Free molecules and solids were relaxed in rev-vdW-DF2 too, in cells and meshes of their own, and each method has one cutoff for them and the slab. Atoms count as bonded within 1.22 times the sum of their covalent radii plus 0.1 Å, and hollows of different stacking aren't told apart. Wavenumbers are with the slab held still, so by the reduced mass the stretch of a bond to one of its atoms is too low, by up to about half where that atom is much the lighter.", "search": "The learned potential PET-MAD relaxed 112 starts, which were made by docking it at random sites. It then tried 64 changes to the lowest. Another learned potential relaxed 144 more starts. DFT relaxed 5 of the proposed structures.", "known_errors": ["Against 9 binding energies of H, O and small molecules on Ru, Rh and Ir, derived from measurements, the mean absolute error was 0.33 eV (29% of the mean size) in rev-vdW-DF2, 0.49 (43%) in r²SCAN+rVV10, 0.33 (29%) in optB88-vdW and 0.29 (25%) in RPBE. In rev-vdW-DF2, all of them were too strong. RPBE's error is mostly that of NH₃ and two alkanes, which it binds too weakly or not at all. In rev-vdW-DF2, 7 differences between them of over 0.2 eV (0.61 on average) were 25% off, and 100% had the right sign. So rev-vdW-DF2 missed our pass mark (0.2 eV and 25%, with differences under 50% off and 85% right in sign). Trends between faces are barely tested. No measured case had a halogen, a precursor or a large ligand, or was on Mo or a compound.", "A random 75 early fragments were searched again, about three times as hard and from another seed. In rev-vdW-DF2 that found a state over 0.1 eV lower (3% of a mean formation energy) in 6 of them, by at most 0.8 eV. The larger ones among them had had about 50 to 65 starts on PET-MAD, where later ones have 112."], "adsorption_energy_eV": {"reaction": "CH3CH2I(g) → CH3CH2I*", "rev-vdW-DF2": -1.34, "r²SCAN+rVV10": -1.57, "optB88-vdW": -1.32, "RPBE": -0.32, "range": "1.25 eV, 110% of their mean size (0.25 eV without RPBE)", "signs": "agree"}, "formation_energy_eV": {"reaction": "2 CH4(g) + HI(g) → CH3CH2I* + 2 H2(g)", "rev-vdW-DF2": -0.11, "r²SCAN+rVV10": -0.18, "optB88-vdW": -0.12, "RPBE": 1.15, "range": "1.33 eV, 341% of their mean size (0.07 eV without RPBE)", "signs": "differ, but only by RPBE's"}, "desorption": {"about": "Whole, by detailed balance with an ideal gas, assuming that every collision sticks with no barrier, on 15 sites a nm². It may react sooner. The adsorbate's atoms vibrate harmonically on a rigid slab, with imaginary modes and those under 50 cm⁻¹ raised to that, which understates the entropy of what is loosely bound.", "°C": [200, 300, 400], "rev-vdW-DF2_zero_point_change_on_adsorbing_eV": -0.02, "free_energy_of_adsorption_at_10_Pa_eV": {"rev-vdW-DF2": [-0.12, 0.12, 0.36], "r²SCAN+rVV10": [-0.35, -0.11, 0.13], "optB88-vdW": [-0.11, 0.14, 0.38]}, "log10_rate_constant_per_s": {"rev-vdW-DF2": [2.5, 4.8, 6.5], "r²SCAN+rVV10": [0.1, 2.8, 4.7], "optB88-vdW": [2.7, 5.0, 6.6], "range": [2.6, 2.2, 1.9]}, "unbound_at_this_structure_or_too_weakly_bound_for_a_rate_in": ["RPBE"]}, "in_rev-vdW-DF2": {"bonded": "I to 3 Rh", "bonds_to_the_slab_Å": {"I8–Rh(s)": [2.65, 2.66, 3.05]}, "own_bonds_Å": {"C1–H2": 1.1, "C1–H3": 1.1, "C1–H4": 1.1, "C1–C5": 1.5, "C5–H6": 1.1, "C5–H7": 1.1, "C5–I8": 2.28}, "bader_charge_e": 0.24, "bader_charges_e": {"C1": 0.03, "H2": 0.01, "H3": 0.03, "H4": 0.02, "C5": -0.14, "H6": 0.05, "H7": 0.04, "I8": 0.21}, "work_function_eV": {"clean": 5.43, "with_it": 4.33}, "d_band_centre_of_the_bonded_atoms_when_clean_eV": -1.77, "largest_move_of_a_slab_atom_Å": 0.08, "wavenumbers_cm-1": "27 41 64 80 104 116 218 237 370 700 894 920 1025 1121 1190 1351 1398 1418 1422 2895 2939 2954 3003 3037", "structure_Å": "C1 0.00 0.00 3.63; H2 0.87 -0.04 4.30; H3 -0.82 -0.56 4.10; H4 0.25 -0.52 2.69; C5 -0.45 1.41 3.37; H6 -1.29 1.50 2.66; H7 -0.62 2.02 4.26; I8 1.18 2.58 2.29; Rh(s) 2.93 3.60 0.00; Rh(s) 1.55 1.20 0.06; Rh(s) 0.16 3.60 0.06"}, "run_times": ["a search for a fragment's poses with the learned potential PET-MAD (72 atoms): 374 s on 16 vCPUs (AMD EPYC).", "relaxations with a learned potential, and not DFT (72 atoms): 23 s on one shared H100.", "rev-vdW-DF2 relaxation of a slab, 6 runs (64 to 72 atoms): 27 to 362 s each on 16 vCPUs (AMD EPYC, Intel Xeon).", "rev-vdW-DF2 single point on a slab, with a search for lower electronic states, 3 runs (64 to 72 atoms): 18 to 382 s each on 16 vCPUs (AMD EPYC).", "r²SCAN+rVV10 single point on a slab, with a search for lower electronic states, 2 runs (64 to 72 atoms): 101 to 181 s each on 16 vCPUs (AMD EPYC).", "optB88-vdW single point on a slab, with a search for lower electronic states, 2 runs (64 to 72 atoms): 40 to 51 s each on 16 vCPUs (AMD EPYC).", "RPBE single point on a slab, with a search for lower electronic states, 2 runs (64 to 72 atoms): 29 to 45 s each on 16 vCPUs (AMD EPYC).", "rev-vdW-DF2 force constants of an adsorbate by finite differences in the DFT code, 2 runs (72 atoms): 345 to 429 s each on 16 vCPUs (AMD EPYC)."]}